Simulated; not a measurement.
{"formula": "CsAcW2O7", "space_group": "P4/mmm", "property": "electric field gradients and quadrupole couplings", "method": {"name": "r²SCAN+U (U = 3 eV on W)", "program": "dft", "known_error": "In our tests on 74 crystals, none a known magnet or with a U, 83 quadrupole couplings lay typically 10% from the measured ones, but small ones can be far off, and in four salts with nearly degenerate d orbitals Fe's Mössbauer splittings were mostly 1.6 to 3 times too large."}, "notes": ["The gradients are for atoms at rest. Vzz is the tensor's principal value of largest size. A coupling is the size of eQVzz/h, for the isotope's tabulated quadrupole moment Q (Stone, IAEA, INDC(NDS)-0833, 2021). A site's number counts its element's sites in the structure's order.", "Spin–orbit coupling is left out, which can move the gradients at and beside W. In our tests it moved some heavy elements' by next to nothing, and Bi's in Bi₂Se₃ by over half.", "We haven't compared a gradient at Ac and W with measurement, so the known error doesn't cover it.", "The gradients are those of the magnetic state, whose order, uneven filling of the orbitals or slight distortion can give a site a gradient or an asymmetry that the structure's symmetry forbids. Where it makes a site's atoms differ, the largest is given. An NQR line leaves out the hyperfine field of that order, which would split it.", "The remaining notes are on the crystal's structure and ground state.", "The gap in r²SCAN+U may be too narrow, but a U on Mo or W can also open a gap in a crystal that is really a metal.", "The magnetic orders were compared without spin–orbit coupling, which is strong on W, and can change which is lowest.", "r²SCAN+U can choose the wrong magnetic order, or give one to a crystal that really has none.", "A U can give moments to a compound with one d electron that really has none, as it does the metal SrVO₃, and VO₂, whose ions really pair."], "caution": "The crystal's structure or ground state is in some doubt; see the notes after the results.", "values": {"sites": {"Cs": {"Vzz_1e21_V_per_m2": 1.88, "asymmetry": 0.0, "isotope": "133Cs", "quadrupole_coupling_size_MHz": 0.156, "highest_NQR_line_MHz": 0.033}, "Ac": {"Vzz_1e21_V_per_m2": -3.94, "asymmetry": 0.0}, "W": {"Vzz_1e21_V_per_m2": 9.06, "asymmetry": 0.0}, "O1": {"Vzz_1e21_V_per_m2": 2.83, "asymmetry": 0.0, "Vzz_axis": "along c (towards a neighbouring W)", "isotope": "17O", "quadrupole_coupling_size_MHz": 1.75, "highest_NQR_line_MHz": 0.526}, "O2": {"Vzz_1e21_V_per_m2": -3.79, "asymmetry": 0.0, "Vzz_axis": "along c (towards a neighbouring W)", "isotope": "17O", "quadrupole_coupling_size_MHz": 2.34, "highest_NQR_line_MHz": 0.703}, "O3": {"Vzz_1e21_V_per_m2": 6.71, "asymmetry": 0.44, "Vzz_axis": "at right angles to c (towards a neighbouring W)", "isotope": "17O", "quadrupole_coupling_size_MHz": 4.15, "highest_NQR_line_MHz": 1.2}}}, "structure": {"cell": {"a": 3.972, "c": 10.959}, "sites": [["Cs", "1a", 0, 0, 0], ["Ac", "1b", 0, 0, 0.5], ["W", "2h", 0.5, 0.5, 0.3012], ["O", "1d", 0.5, 0.5, 0.5], ["O", "2h", 0.5, 0.5, 0.1421], ["O", "4i", 0, 0.5, 0.3341]], "relaxed_in": "r²SCAN+U (U = 3 eV on W)", "starting_structure": "a calculated one from the Alexandria database"}, "ground_state": {"method": "r²SCAN+U", "program": "dft", "energy_above_hull_meV_per_atom": 28, "magnetic_order": "antiferromagnetic"}, "notes_on_the_results": {"notes": ["By Löwdin's projections, O1's p orbital along the axis of Vzz holds 1.64 electrons, and the two across it 1.68 each on average; O2's p orbital along the axis of Vzz holds 1.61 electrons, and the two across it 1.57 each on average; O3's p orbital along the axis of Vzz holds 1.56 electrons, and the two across it 1.71 each on average. These counts move charge from anions to cations, so they compare only between sites with like neighbours, and to about 0.03 electron. In our tests an imbalance of under 0.2 electron followed the gradient poorly.", "The remaining notes are on the crystal's structure and ground state.", "The lowest calculated mixture of competing phases rests on the fitted energy of W, with which that metal's compounds are usually off by 0.1 eV for each of its atoms, and seldom by over 0.3. Alloys and other metal-rich compounds of W are left out in r²SCAN+U, and one of them might lower the mixture.", "The electrons with a U may settle in several states, and this is the lowest that a search found in this cell."]}, "run_times": {"this_property": ["r²SCAN+U single point with electric field gradients (22 atoms, 147 k-points, spin-polarised): 23 s on 16 vCPUs (Intel Xeon).", "r²SCAN+U single point (22 atoms, 147 k-points, spin-polarised): 28 s on 16 vCPUs (Intel Xeon).", "Together these used 14 vCPU-minutes."]}}